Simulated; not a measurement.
{"formula": "YB6", "space_group": "Pm-3m", "property": "formation and cohesive energy", "units": {"formation energy": "eV per atom", "cohesive energy": "eV per atom"}, "notes": ["These energies are for 0 K, without zero-point motion, and without spin–orbit coupling unless their method names it.", "The starting structure is a calculated one from the Materials Project, with 7 atoms in the primitive cell.", "A method without structure_from relaxed the crystal itself. Its time sums all of its runs on this crystal, with any search of magnetic orders. A method with structure_from starts from that ground state, whose runs its time leaves out, and so does one with relaxed_again_from, which then relaxes the crystal by its own method. Runs on elements and free atoms, which many crystals share, are mostly left out too. Machines differ, so like runs' times can differ severalfold. K-points are counted before symmetry."], "calculated": {"the local density approximation": [{"method": "LDA", "program": "our DFT code", "notes": ["Its PAW files were made for PBE, and in tests two programs' LDA formation energies typically differed by 0.01 eV per atom, and by 0.02 in oxides."], "values": {"formation energy": -0.411}, "vCPU_hours": 0.014, "longest_run": "Our DFT code, LDA relaxation (7 atoms, 9×9×9 k-mesh, 5 steps): 4 s on 4 vCPUs (AMD EPYC)"}], "GGAs": [{"method": "BLYP", "program": "our DFT code", "values": {"formation energy": -0.428}, "vCPU_hours": 0.013, "longest_run": "Our DFT code, BLYP relaxation (7 atoms, 9×9×9 k-mesh, 6 steps): 4 s on 4 vCPUs (AMD EPYC)"}, {"method": "PBE", "program": "our DFT code", "values": {"formation energy": -0.405}, "vCPU_hours": 0.013, "longest_run": "Our DFT code, PBE relaxation (7 atoms, 9×9×9 k-mesh, 5 steps): 4 s on 4 vCPUs (AMD EPYC)"}, {"method": "PBEsol", "program": "our DFT code", "values": {"formation energy": -0.402}, "vCPU_hours": 0.014, "longest_run": "Our DFT code, PBEsol relaxation (7 atoms, 9×9×9 k-mesh, 4 steps): 3 s on 4 vCPUs (AMD EPYC)"}, {"method": "revPBE", "program": "our DFT code", "values": {"formation energy": -0.4}, "vCPU_hours": 0.014, "longest_run": "Our DFT code, revPBE relaxation (7 atoms, 9×9×9 k-mesh, 6 steps): 4 s on 4 vCPUs (AMD EPYC)"}, {"method": "RPBE", "program": "our DFT code", "values": {"formation energy": -0.399}, "vCPU_hours": 0.016, "longest_run": "Our DFT code, RPBE relaxation (7 atoms, 9×9×9 k-mesh, 6 steps): 5 s on 4 vCPUs (AMD EPYC)"}], "GGAs with dispersion forces": [{"method": "BEEF-vdW", "program": "VASP 6.6.1", "values": {"formation energy": -0.397}}, {"method": "optB86b-vdW", "program": "VASP 6.6.1", "values": {"formation energy": -0.413}}, {"method": "PBE+D3", "program": "our DFT code", "values": {"formation energy": -0.42}, "vCPU_hours": 0.014, "longest_run": "Our DFT code, PBE+D3 relaxation (7 atoms, 9×9×9 k-mesh, 4 steps): 3 s on 4 vCPUs (AMD EPYC)"}, {"method": "rev-vdW-DF2", "program": "VASP 6.6.1", "values": {"formation energy": -0.41}}, {"method": "revPBE+D3", "program": "our DFT code", "values": {"formation energy": -0.424}, "vCPU_hours": 0.014, "longest_run": "Our DFT code, revPBE+D3 relaxation (7 atoms, 9×9×9 k-mesh, 4 steps): 3 s on 4 vCPUs (AMD EPYC)"}, {"method": "rVV10", "program": "VASP 6.6.1", "values": {"formation energy": -0.4}}, {"method": "vdW-DF-cx", "program": "VASP 6.6.1", "values": {"formation energy": -0.407}}, {"method": "vdW-DF2", "program": "VASP 6.6.1", "values": {"formation energy": -0.415}}, {"method": "vdW-DF3-opt2", "program": "VASP 6.6.1", "values": {"formation energy": -0.409}}], "meta-GGAs": [{"method": "LAK", "program": "VASP 6.6.1", "values": {"formation energy": -0.426}, "notes_on_the_results": {"notes": ["Its formation energy is from hcp Y (space group P6_3/mmc, ferromagnetic in LAK, unlike the real metal) and α-rhombohedral B (space group R-3m)."]}}, {"method": "MS2", "program": "VASP 6.6.1", "values": {"formation energy": -0.405}, "notes_on_the_results": {"notes": ["Its formation energy is from hcp Y (space group P6_3/mmc, ferromagnetic in MS2, unlike the real metal) and α-rhombohedral B (space group R-3m)."]}}, {"method": "revTPSS", "program": "VASP 6.6.1", "notes": ["In our tests this functional took one or more elements, which it isn't run on, to energies that seem too low by over 0.1 eV per atom. A compound could do the same."], "values": {"formation energy": -0.433}}, {"method": "r²SCAN", "program": "our DFT code", "values": {"formation energy": -0.463, "cohesive energy": 6.36}, "vCPU_hours": 0.039, "longest_run": "Our DFT code, r²SCAN relaxation (7 atoms, 9×9×9 k-mesh, 5 steps): 11 s on 4 vCPUs (AMD EPYC)", "notes_on_the_results": {"notes": ["Its formation energy is from hcp Y (space group P6_3/mmc, ferromagnetic in r²SCAN, unlike the real metal; the moments lower it by about 40 meV per atom) and α-rhombohedral B (space group R-3m)."]}}, {"method": "r²SCAN", "program": "VASP 6.6.1", "values": {"formation energy": -0.463, "cohesive energy": 6.34}, "notes_on_the_results": {"notes": ["Its formation energy is from hcp Y (space group P6_3/mmc, ferromagnetic in r²SCAN, unlike the real metal; the moments lower it by about 40 meV per atom) and α-rhombohedral B (space group R-3m)."]}}, {"method": "r²SCAN+D3", "program": "our DFT code", "values": {"formation energy": -0.471}, "vCPU_hours": 0.019, "longest_run": "Our DFT code, r²SCAN+D3 relaxation (7 atoms, 9×9×9 k-mesh, 4 steps): 4 s on 4 vCPUs (AMD EPYC)", "notes_on_the_results": {"notes": ["Its formation energy is from hcp Y (space group P6_3/mmc, ferromagnetic in r²SCAN+D3, unlike the real metal; the moments lower it by about 40 meV per atom) and α-rhombohedral B (space group R-3m)."]}}, {"method": "r²SCAN+D4", "program": "our DFT code", "values": {"formation energy": -0.47}, "vCPU_hours": 0.021, "longest_run": "Our DFT code, r²SCAN+D4 relaxation (7 atoms, 9×9×9 k-mesh, 5 steps): 6 s on 4 vCPUs (AMD EPYC)", "notes_on_the_results": {"notes": ["Its formation energy is from hcp Y (space group P6_3/mmc, ferromagnetic in r²SCAN+D4, unlike the real metal; the moments lower it by about 40 meV per atom) and α-rhombohedral B (space group R-3m)."]}}, {"method": "r²SCAN+rVV10", "program": "our DFT code", "values": {"formation energy": -0.466, "cohesive energy": 6.49}, "vCPU_hours": 0.027, "longest_run": "Our DFT code, r²SCAN+rVV10 relaxation (7 atoms, 9×9×9 k-mesh, 5 steps): 8 s on 4 vCPUs (AMD EPYC)", "notes_on_the_results": {"notes": ["Its formation energy is from hcp Y (space group P6_3/mmc, ferromagnetic in r²SCAN+rVV10, unlike the real metal; the moments lower it by about 40 meV per atom) and α-rhombohedral B (space group R-3m)."]}}, {"method": "SCAN", "program": "VASP 6.6.1", "values": {"formation energy": -0.442}, "notes_on_the_results": {"notes": ["Its formation energy is from hcp Y (space group P6_3/mmc, ferromagnetic in SCAN, unlike the real metal) and α-rhombohedral B (space group R-3m)."]}}], "hybrid functionals": [{"method": "B3LYP", "program": "our DFT code", "values": {"formation energy": -0.45}, "vCPU_hours": 0.2, "longest_run": "Our DFT code, B3LYP relaxation (7 atoms, 256 k-points, 4 steps): 38 s on 16 vCPUs (AMD EPYC)", "notes_on_the_results": {"notes": ["Its formation energy is from hcp Y (space group P6_3/mmc, antiferromagnetic in the lowest state that our search found in B3LYP, unlike the real metal) and α-rhombohedral B (space group R-3m)."]}}, {"method": "HSE06", "program": "our DFT code", "values": {"formation energy": -0.431}, "vCPU_hours": 0.21, "longest_run": "Our DFT code, HSE06 relaxation (7 atoms, 256 k-points, 4 steps): 39 s on 16 vCPUs (Intel Xeon)", "notes_on_the_results": {"notes": ["Its formation energy is from hcp Y (space group P6_3/mmc, ferromagnetic in the lowest state that our search found in HSE06, unlike the real metal; the moments lower it by about 50 meV per atom) and α-rhombohedral B (space group R-3m)."]}}, {"method": "HSE06+D3", "program": "our DFT code", "values": {"formation energy": -0.463}, "vCPU_hours": 0.21, "longest_run": "Our DFT code, HSE06+D3 relaxation (7 atoms, 256 k-points, 5 steps): 41 s on 16 vCPUs (Intel Xeon)", "notes_on_the_results": {"notes": ["Its formation energy is from hcp Y (space group P6_3/mmc, antiferromagnetic in the lowest state that our search found in HSE06+D3, unlike the real metal) and α-rhombohedral B (space group R-3m)."]}}, {"method": "HSEsol", "program": "our DFT code", "values": {"formation energy": -0.432}, "vCPU_hours": 0.16, "longest_run": "Our DFT code, HSEsol relaxation (7 atoms, 256 k-points, 4 steps): 30 s on 16 vCPUs (Intel Xeon)", "notes_on_the_results": {"notes": ["Its formation energy is from hcp Y (space group P6_3/mmc, ferromagnetic in the lowest state that our search found in HSEsol, unlike the real metal) and α-rhombohedral B (space group R-3m)."]}}, {"method": "PBE0", "program": "our DFT code", "values": {"formation energy": -0.424}, "vCPU_hours": 0.23, "longest_run": "Our DFT code, PBE0 relaxation (7 atoms, 256 k-points, 5 steps): 46 s on 16 vCPUs (AMD EPYC)", "notes_on_the_results": {"notes": ["Its formation energy is from hcp Y (space group P6_3/mmc, ferromagnetic in the lowest state that our search found in PBE0, unlike the real metal) and α-rhombohedral B (space group R-3m)."]}}, {"method": "r²SCAN0", "program": "our DFT code", "values": {"formation energy": -0.461}, "vCPU_hours": 0.23, "longest_run": "Our DFT code, r²SCAN0 relaxation (7 atoms, 256 k-points, 4 steps): 44 s on 16 vCPUs (AMD EPYC)", "notes_on_the_results": {"notes": ["Its formation energy is from hcp Y (space group P6_3/mmc, antiferromagnetic in the lowest state that our search found in r²SCAN0, unlike the real metal) and α-rhombohedral B (space group R-3m)."]}}, {"method": "r²SCANh", "program": "our DFT code", "values": {"formation energy": -0.463}, "vCPU_hours": 0.14, "longest_run": "Our DFT code, r²SCANh relaxation (7 atoms, 256 k-points, 4 steps): 24 s on 16 vCPUs (Intel Xeon)", "notes_on_the_results": {"notes": ["Its formation energy is from hcp Y (space group P6_3/mmc, ferromagnetic in the lowest state that our search found in r²SCANh, unlike the real metal; the moments lower it by about 75 meV per atom) and α-rhombohedral B (space group R-3m)."]}}]}, "without_a_value": [{"methods": ["AM05 in VASP"], "why": "Our set-up doesn't run it."}, {"methods": ["optB88-vdW in VASP"], "why": "Our set-up doesn't run it."}, {"methods": ["OFR2 in VASP"], "why": "Our set-up doesn't run it."}]}